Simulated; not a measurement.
{"formula": "NaTlPuCl6", "space_group": "P-31c", "property": "magnetic ordering temperature, exchange couplings and magnons", "method": {"name": "r²SCAN+U (U = 1 eV on Pu) fit to collinear orders' energies, with a classical Monte Carlo", "program": "The DFT code and UppASD 6.0.2", "known_error": "Our tests had too few crystals with such spins to give its error."}, "notes": ["These values belong to the calculated collinear order, which may well not be the real one, and another order would have others.", "The couplings are from the energies of collinear orders, with the relaxed crystal held. 9 runs were made, in cells of up to 36 atoms. The k-meshes have 8 to 32 points. The order's distortion, which is averaged out of the structure, is left out of these runs too. It lowers the calculated order, so the model can understate that order's stability and its ordering temperature.", "The Curie–Weiss temperature is much rougher than an ordering temperature, and can have the wrong sign where couplings compete.", "With the same couplings, quantum spins S would have mean-field and Curie–Weiss temperatures (S + 1)/S times as large as these classical ones.", "With a U the couplings and magnons may still be too strong. Classical spins order too low, which can hide that in the temperature.", "The remaining notes are on the crystal's structure and ground state.", "An order of f orbitals can distort a crystal far more here than it really does.", "r²SCAN+U can choose the wrong magnetic order, or give one to a crystal that really has none."], "caution": "Some of these results are doubtful; see the notes after them.", "values": {"curie_temperature_K": null}, "structure": {"cell": {"a": 7.113, "c": 13.34}, "sites": [["Na", "2c", "1/3", "2/3", 0.25], ["Tl", "2b", 0, 0, 0], ["Pu", "2d", "2/3", "1/3", 0.25], ["Cl", "12i", 0.0199, 0.3756, 0.6391]], "relaxed_in": "r²SCAN+U (U = 1 eV on Pu)", "starting_structure": "a calculated one from the Alexandria database"}, "ground_state": {"method": "r²SCAN+U", "program": "dft", "energy_above_hull_meV_per_atom": 8, "magnetic_order": "ferromagnetic", "kind_of_order_is_decided_in_this_method": false}, "notes_on_the_results": {"notes": ["The fit is too poor for any of the figures below to be given as a value. Such a misfit comes from couplings of more than two spins, from orbitals that are filled differently in different orders, or from longer couplings than could be fitted.", "They are fitted to E = −Σ J e·e over pairs of unit vectors, so a positive J favours parallel spins. There are 2 couplings, out to 7.8 Å, which take in those of longer bonds. Of the couplings, 1 is too small to tell from none, and taken as none. The fit misses the energies by 0.04 meV per spin, where those energies span 0.21 meV per spin. The spins are Pu 4.0 μB, by the orders' net moments. Spin–orbit coupling is left out, and the functional describes the f moments of Pu badly, so what follows may be far from the truth.", "The chief couplings in meV, each with the first atom's number of such neighbours: Pu–Pu +0.04 (6 at 7.11 Å).", "All of one atom's couplings add up to: Pu +0.21 meV.", "In the model this order is stable against every small turn, so no spiral, canting or other order lies lower.", "In a classical Monte Carlo (UppASD) it orders at 0.41 K, against 0.83 K in mean field. In one direction its order has next to no stiffness, since its layers or chains are hardly coupled or since couplings cancel, and a lone layer or chain of such spins never quite orders. So the Monte Carlo's figure is only an estimate: the temperature at which the order spreads across the finite sample that was simulated, or across one of its layers. Whether and where the real crystal orders would depend on its anisotropy and on quantum fluctuations, which are left out. The Curie–Weiss temperature is +0.83 K for these classical spins.", "Magnons, by UppASD's linear spin-wave theory without anisotropy: their band is 0.16 meV wide, and some spins twist almost freely, at least in one direction, so no stiffness is given for the long waves.", "The remaining notes are on the crystal's structure and ground state.", "The ground state's moments on plutonium are the spins alone, without the orbital moments that spin–orbit coupling brings. The real moments on plutonium, and their order, may be quite different, or they may vanish.", "The magnetic order is undecided, since the lowest states are too close to rank with confidence. The spins lie 7.1 Å or more apart and hardly couple, so they would be paramagnetic at all but the lowest temperatures.", "An order of the f orbitals strains the crystal by up to 1.3% and shifts atoms by up to 0.05 Å, which is averaged out in the structure that is given."]}, "run_times": {"this_property": ["r²SCAN+U single point, 2 runs (18 atoms, 32 k-points, spin-polarised): 3.2 to 4.0 min each on 4 vCPUs (Intel Xeon).", "r²SCAN+U single point, 7 runs (36 atoms, spin-polarised): from 60 s (8 k-points) to 2.3 min (12 k-points) on 16 vCPUs, summing to 10 min.", "UppASD, classical Heisenberg Monte Carlo temperature scan with the model's ground state and spin waves (2 spins and 6 couplings per cell, supercells of some thousands of spins): 27 s on 16 vCPUs (AMD EPYC).", "Together these used 3.3 vCPU-hours."]}}